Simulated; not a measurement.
{"formula": "Cu2ZnHfS4", "space_group": "I-42m", "property": "band gap under pressure", "method": {"name": "r²SCAN, from cells of slightly less and more volume with the shape and atoms relaxed, at 0 K", "program": "dft", "known_error": "In our tests of r²SCAN on nine mostly stiff crystals without moments, the gap's dE/d ln V was on average 1.0 eV from the measured one and its dE/dP 7 meV per GPa, though a soft crystal's error per GPa can be many times that."}, "notes": ["The slopes leave out spin–orbit coupling, which can change them.", "The remaining notes are on the crystal's structure and ground state.", "r²SCAN puts Cu's and Ag's filled d levels too high, so such a compound's gap is typically 0.6 to 1.1 eV too narrow, and can close."], "structure": {"cell": {"a": 5.451, "c": 10.617}, "sites": [["Cu", "4d", 0, 0.5, 0.25], ["Zn", "2a", 0, 0, 0], ["Hf", "2b", 0, 0, 0.5], ["S", "8i", 0.2445, 0.2445, 0.1306]], "relaxed_in": "r²SCAN", "starting_structure": "a calculated one from the Alexandria database"}, "values": {"gap_slope_with_pressure_meV_per_GPa": 17.0, "gap_slope_with_log_volume_eV": -1.37, "least_direct_gap_slope_with_log_volume_eV": -1.37, "hydrostatic_bulk_modulus_GPa": 80.5}, "ground_state": {"method": "r²SCAN", "program": "dft", "energy_above_hull_meV_per_atom": 69, "band_gap_eV": 1.47, "band_gap_with_spin_orbit_eV": 1.42, "magnetic_order": "none"}, "notes_on_the_results": {"notes": ["With 2% less and more volume (steps of 0.02 in ln V), and the shape and atoms relaxed, the pressure changes by +1.69 and −1.53 GPa, which is a bulk modulus of 80.5 GPa. Each 1% of volume changes a by 0.29% and c by 0.42%.", "The r²SCAN gap changes by +27 meV when squeezed and by −28 meV when stretched, so dE/d ln V is −1.37 eV and dE/dP is 17.0 meV per GPa.", "The gap stays direct, so the least direct gap has nearly the same slope."]}, "run_times": {"this_property": ["r²SCAN relaxation in a fixed cell, 5 runs (8 atoms, 245 k-points): from 22 s (1 step) to 42 s (3 steps) on 4 vCPUs (Intel Xeon), summing to 2.6 min.", "r²SCAN single point with band energies, 3 runs (8 atoms, 75 k-points, bands at 41 k-points): 19 to 20 s each on 4 vCPUs (Intel Xeon), summing to 59 s.", "Together these used 14 vCPU-minutes."]}}